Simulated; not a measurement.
{"formula": "C4H5AgN2", "space_group": "P2_1/c", "property": "spin–orbit splittings at the band edges", "method": {"name": "r²SCAN with spin–orbit coupling", "program": "dft", "known_error": "In our tests on 11 semiconductors with no atom heavier than tellurium, r²SCAN's split-off energies were typically 5% under the measured ones (in Carrier and Wei, arXiv:cond-mat/0403409), while its gaps are usually too narrow, and its spin splittings have had only one test against measurement (Sakano et al., arXiv:1205.3005)."}, "notes": ["The bands, and so the gap, were made self-consistent with spin–orbit coupling, with no atom moved.", "The crystal has an inversion, which with time reversal keeps every level twofold, so no band's spins are split.", "Coordinates of k are in the reciprocal axes of the conventional cell.", "The remaining notes are on the crystal's structure and ground state.", "The gap in r²SCAN+rVV10 is typically 20 to 30% too narrow, by our tests."], "structure": {"cell": {"a": 7.372, "b": 5.81, "c": 12.807, "beta": 121.6}, "sites": [["Ag", "2a", 0, 0, 0], ["Ag", "2b", 0.5, 0, 0], ["C", "4e", 0.1565, 0.0655, 0.2717], ["C", "4e", 0.2646, 0.5464, 0.8818], ["C", "4e", 0.2666, 0.7368, 0.2443], ["C", "4e", 0.308, 0.5442, 0.1842], ["N", "4e", 0.1581, 0.5724, 0.685], ["N", "4e", 0.3353, 0.746, 0.3643], ["H", "4e", 0.0805, 0.2317, 0.2492], ["H", "4e", 0.1595, 0.4795, 0.1054], ["H", "4e", 0.2975, 0.4918, 0.9704], ["H", "4e", 0.3848, 0.0973, 0.7482], ["H", "4e", 0.4125, 0.598, 0.1517]], "relaxed_in": "r²SCAN+rVV10", "starting_structure": "a measured one from the Crystallography Open Database"}, "values": {"r²SCAN_gap_without_the_coupling_eV": 3.78, "r²SCAN_gap_with_the_coupling_eV": 3.76, "valence_top_at": "Γ", "conduction_bottom_at": "zone-boundary point k = (0, 0.5, 0.5)", "valence_spin_splitting_meV": 0, "valence_spin_splitting_coefficient_α_eV_Å": 0, "conduction_spin_splitting_meV": 0, "conduction_spin_splitting_coefficient_α_eV_Å": 0}, "ground_state": {"method": "r²SCAN+rVV10", "program": "dft", "energy_above_hull_meV_per_atom": 194, "magnetic_order": "none"}, "notes_on_the_results": {"notes": ["Without the coupling, neither edge is a threefold level that lies clear of the other bands, so no split-off energy is given.", "The remaining notes are on the crystal's structure and ground state.", "Its volume ends 7% smaller than in the measured structure from which it began. The calculation leaves out thermal and zero-point expansion."]}, "run_times": {"this_property": ["r²SCAN single point (48 atoms, 18 k-points): 17 s on 4 vCPUs (AMD EPYC).", "r²SCAN single point (48 atoms, 90 k-points): 19 s on 16 vCPUs (AMD EPYC).", "r²SCAN single point with band energies, 2 runs (48 atoms, 18 k-points): 11 s (bands at 26 k-points) and 19 s (bands at 73 k-points) on 16 vCPUs (AMD EPYC).", "r²SCAN+SOC single point with band energies (48 atoms, 18 k-points, with a search for the band edges over many further k-points): 27 s on 16 vCPUs (AMD EPYC).", "Together these used 21 vCPU-minutes."]}}